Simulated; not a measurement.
{"material": "amorphous Fe₇₀B₂₅Co₅", "nominal_atomic_percent": {"B": 25.0, "Co": 5.0, "Fe": 70.0}, "how_its_cells_were_made": "The learned potential PET-OMat-S 1.0 cooled 4 melts of about 100 atoms (starting temperature 2500 to 2600 K) at 68 to 72 K/ps, with its pressure corrected to DFT's, to 45% of their starting temperature, and then to 300 K in a few ps. VASP, in r²SCAN at one k-point, with collinear spin from a ferromagnetic start, then relaxed each glass's atoms and volume at 0 K. So fast a quench leaves more disorder than a real glass has, and the composition may really crystallise or unmix.", "cell": "Number 1 of 4. One cell's values scatter about the glass's.", "atoms_in_the_cell": {"B": 25, "Co": 5, "Fe": 70}, "structure": {"method": "A learned potential's quench, relaxed in r²SCAN by VASP.", "cubic_cell_side_angstrom": 10.08, "positions_angstrom": {"B": [[7.48, 9.56, 0.11], [0.88, 7.28, 7.17], [8.34, 7.26, 4.79], [9.99, 0.81, 5.46], [5.9, 1.05, 8.47], [2.94, 9.45, 7.03], [9.88, 4.1, 9.7], [9.91, 7.84, 8.44], [5.4, 2.88, 3.61], [2.53, 6.46, 7.96], [10.02, 0.42, 1.3], [4.28, 7.1, 4.98], [1.42, 3.94, 4.92], [6.94, 10.03, 1.91], [8.03, 6.93, 1.49], [3.72, 0.51, 0.8], [2.84, 3.26, 1.76], [8.25, 8.47, 7.97], [4.79, 6.35, 0.94], [0.98, 5.55, 4.34], [5.54, 5.15, 2.04], [2.73, 2.37, 7.71], [2.21, 8.12, 1.5], [8.34, 3.6, 0.35], [0.8, 0.86, 3.98]], "Co": [[0.57, 7.36, 4.99], [9.85, 2.66, 4.37], [7.06, 4.85, 6.1], [7.94, 1.09, 5.56], [5.22, 4.86, 4.18]], "Fe": [[9.64, 9.69, 9.42], [2.67, 6.43, 0.25], [3.6, 1.1, 6.11], [9.55, 1.7, 7.42], [2.9, 8.01, 3.57], [5.7, 0.71, 0.38], [7.1, 8.55, 3.5], [0.18, 2.02, 9.99], [9.04, 3.38, 2.29], [6.71, 2.81, 9.51], [2.98, 0.58, 3.61], [1.21, 4.09, 2.89], [1.6, 4.27, 0.54], [7.21, 2.69, 7.16], [8.73, 0.93, 3.05], [6.3, 7.96, 1.01], [1.01, 3.4, 8.17], [4.52, 4.15, 0.31], [1.83, 9.94, 0.47], [0.87, 9.2, 2.73], [1.99, 8.39, 8.59], [5.73, 4.56, 8.14], [1.57, 0.71, 8.08], [2.66, 7.61, 6.16], [1.38, 1.77, 2.14], [4.78, 9.13, 4.74], [8.27, 7.23, 9.56], [9.85, 9.32, 6.9], [9.33, 7.2, 2.98], [9.28, 9.21, 4.45], [8.68, 8.97, 1.58], [2.84, 2.18, 9.92], [6.16, 8.92, 8.75], [7.26, 5.79, 3.09], [6.75, 6.75, 7.76], [0.39, 7.67, 0.55], [9.35, 3.94, 6.4], [3.97, 8.55, 0.43], [9.45, 5.44, 1.14], [3.92, 0.22, 8.65], [3.05, 4.56, 8.5], [6.3, 6.88, 5.25], [4.76, 8.3, 6.98], [6.87, 5.4, 0.39], [0.54, 5.87, 8.8], [5.81, 0.53, 6.54], [4.67, 6.66, 8.99], [4.34, 5.82, 6.65], [7.79, 0.49, 8.31], [8.14, 1.39, 0.8], [1.31, 5.37, 6.48], [3.49, 5.14, 2.24], [5.33, 2.91, 5.68], [1.68, 9.65, 5.36], [7.38, 8.78, 6.15], [3.28, 3.02, 3.93], [4.91, 9.61, 2.37], [9.15, 5.23, 4.45], [4.66, 2.53, 8.15], [2.92, 5.61, 4.48], [8.28, 4.66, 8.54], [6.18, 0.99, 3.83], [5.03, 7.06, 3.0], [6.59, 3.28, 1.86], [1.47, 2.1, 5.93], [8.93, 6.66, 6.77], [1.39, 6.45, 2.45], [4.41, 2.06, 2.0], [3.18, 3.77, 6.24], [7.47, 3.22, 4.32]]}}, "density": {"method": "The volume that VASP's r²SCAN gave after the learned potential's quench.", "known_error": "Against 31 measured amorphous metals it was 3% high on average, and its root-mean-square error in a change was 9%.", "g_per_cm3": 7.25}}